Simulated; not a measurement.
{"formula": "NbHTeSe", "space_group": "R3m", "property": "relaxed structure and formation energy", "method": {"name": "r²SCAN+rVV10", "program": "dft", "known_error": "On layered crystals in our tests, it missed measured formation enthalpies by 0.08 eV per atom and volumes by 1.9% on average. Its competing phases and elements may have used any of our builds. Put on one zero, their energies agreed within 0.13 meV per atom in nine of ten, but about one magnetic run in fifty ended in another state."}, "notes": ["A learned potential took the relaxation's first steps, and DFT finished it. No distortion of lower symmetry was looked for, except any that an order of spins or orbitals brings, so the crystal may be unstable against one.", "The values with spin–orbit coupling rest on a further run, with no atom moved. All the others leave it out.", "The hull is built from a list of measured and predicted phases of these elements, in the same method. Most of those were relaxed by a learned potential and then loosely by DFT, which in a few left the potential's cell as it was.", "In our tests the cohesive energies of 22 transition metals missed by 0.4 eV per atom on average, and a compound carries its elements' errors in proportion.", "The formation energy leaves out zero-point energy, which matters with so much hydrogen.", "Our list of phases has no other structure of this formula, so none was compared.", "The gap in r²SCAN+rVV10 is typically 20 to 30% too narrow, by our tests.", "With spin–orbit coupling a gap in r²SCAN+rVV10 is usually too narrow, so it needn't be nearer the real one than the gap without."], "values": {"formation_energy_eV_per_atom": -0.714, "energy_above_hull_meV_per_atom": 6, "cohesive_energy_eV_per_atom": 4.29, "band_gap_eV": 1.28, "gap_is_direct": false, "least_direct_gap_eV": 1.75, "density_g_per_cm3": 6.66, "volume_Å3_per_atom": 18.72, "magnetic_order": "none", "formation_energy_with_spin_orbit_eV_per_atom": -0.711, "band_gap_with_spin_orbit_eV": 1.17, "least_direct_gap_with_spin_orbit_eV": 1.67, "dimensions_of_bonding": 2, "is_polar": true, "nearest_neighbours_Å": {"Nb–H": 2.03, "Nb–Se": 2.65, "H–Te": 2.77}, "neighbours": {"Nb": "3 H at 2.03 Å, 3 Se at 2.65 Å and 3 Te at 2.84 Å", "H": "3 Nb at 2.03 Å", "Te": "3 H at 2.77 Å and 3 Nb at 2.84 Å", "Se": "3 Nb at 2.65 Å"}, "shortest_distances_of_other_pairs_Å": {"Nb–Nb": 3.51}, "lowest_mixture_of_other_formulas": [{"formula": "NbHSe2", "space_group": "R3m", "share_of_atoms": 0.5, "formation_energy_eV_per_atom": -0.883, "structure_is_from": "Alexandria"}, {"formula": "NbHTe2", "space_group": "R3m", "share_of_atoms": 0.5, "formation_energy_eV_per_atom": -0.556, "structure_is_from": "Alexandria"}], "energy_above_that_mixture_meV_per_atom": 6}, "structure": {"cell": {"a": 3.508, "c": 21.078}, "sites": [["Nb", "3a", 0, 0, 0], ["H", "3a", 0, 0, 0.3375], ["Te", "3a", 0, 0, 0.7608], ["Se", "3a", 0, 0, 0.5858]], "relaxed_in": "r²SCAN+rVV10", "before_relaxation": {"source": "a calculated one from the Alexandria database", "space_group": "R3m", "cell": {"a": 3.523, "c": 22.001}, "sites": [["Nb", "3a", 0, 0, 0], ["H", "3a", 0, 0, 0.3378], ["Te", "3a", 0, 0, 0.7576], ["Se", "3a", 0, 0, 0.5884]]}}, "notes_on_the_results": {"notes": ["Through its 3 H, 3 Te and 3 Se, Nb shares faces with 6 Nb.", "The strongest bonds, judged by their lengths, form layers, and the shortest contact between those is Te–Se at 3.91 Å.", "The formation energy is relative to bcc Nb, H₂ molecules, trigonal Te and trigonal Se.", "No moments survive from a start with parallel spins.", "The band gap is indirect, from a point near k = (0.02, 0.06, 1.43) to a point near k = (0.19, 0.19, 0). The least direct gap lies at a point near k = (0.18, 0.18, 0). Here k is in the reciprocal axes of the conventional cell."]}, "run_times": {"relaxation_and_ground_state": ["The learned potential PET-MAD, first guess at the structure, which DFT may not use (4 atoms): 12 s on 4 vCPUs (AMD EPYC).", "r²SCAN+rVV10 single point, 2 runs (4 atoms): 6 s (100 k-points) and 7 s (121 k-points, spin-polarised) on 4 vCPUs (Intel Xeon).", "r²SCAN+rVV10 relaxation, 3 runs (4 atoms): from 14 s (121 k-points, 8 steps) to 18 s (578 k-points, 3 steps) on 4 vCPUs (Intel Xeon), summing to 49 s.", "r²SCAN+rVV10 single point with band energies, 4 runs (4 atoms, 196 k-points): from 8 s (bands at 11 k-points) to 13 s (bands at 96 k-points) on 4 vCPUs (Intel Xeon), summing to 40 s.", "r²SCAN+rVV10+SOC single point with band energies (4 atoms, 100 k-points, bands at 12 k-points): 10 s on 4 vCPUs (Intel Xeon).", "r²SCAN+rVV10+SOC single point with band energies (4 atoms, 100 k-points, with a search for the band edges over many further k-points): 9 s on 16 vCPUs (Intel Xeon).", "Together these used 11 vCPU-minutes."]}}